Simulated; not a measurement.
{"formula": "Y2SnSi", "space_group": "Amm2", "property": "Mössbauer parameters", "of": {"nucleus": "119Sn"}, "method": {"name": "r²SCAN", "program": "dft", "known_error": "In our tests its isomer shifts missed 27 measured ones by 0.12 mm/s on average, and its splittings were typically a quarter off, and too large for tin(II)."}, "notes": ["The parameters are for atoms at rest. Velocities are for the γ ray of 23.87 keV. The splitting has the sign of eQVzz, for the excited level's tabulated quadrupole moment Q of −132 mb (Stone, IAEA, INDC(NDS)-0833, 2021).", "The isomer shift is against CaSnO₃ or SnO₂, from the density at the nucleus by a straight line that is fitted to the measured shifts of 27 sites. How well it ranks similar crystals hasn't been tested.", "Spin–orbit coupling is left out, which can move the gradients at and beside Sn. In our tests it moved some heavy elements' by next to nothing, and Bi's in Bi₂Se₃ by over half."], "values": {"sites": {"Sn": {"isomer_shift_mm_per_s": 1.81, "quadrupole_splitting_mm_per_s": 1.21, "Vzz_1e21_V_per_m2": -14.3, "asymmetry": 0.35, "Vzz_axis": "along b"}}}, "structure": {"cell": {"a": 4.056, "b": 4.415, "c": 11.024}, "sites": [["Y", "2a", 0, 0, 0], ["Y", "2b", 0.5, 0, 0.2797], ["Sn", "2a", 0, 0, 0.7173], ["Si", "2b", 0.5, 0, 0.5465]], "relaxed_in": "r²SCAN", "starting_structure": "a calculated one from the Open Quantum Materials Database"}, "ground_state": {"method": "r²SCAN", "program": "dft", "energy_above_hull_meV_per_atom": 60, "magnetic_order": "none"}, "notes_on_the_results": {"notes": ["By Löwdin's projections, Sn's valence shell holds 1.29 s and 3.04 p electrons, of which the p orbital along the axis of Vzz holds 1.14 electrons, and the two across it 0.95 each on average. These counts move charge from anions to cations, so they compare only between sites with like neighbours, and to about 0.03 electron. In our tests an imbalance of under 0.2 electron followed the gradient poorly. In a few test crystals an s electron was worth about +3.6 mm/s of shift, and a p electron −0.4."]}, "run_times": {"this_property": ["r²SCAN single point with electric field gradients, 2 runs (4 atoms): 23 s (4,000 k-points) and 52 s (10,164 k-points) on 16 vCPUs (Intel Xeon).", "r²SCAN single point (4 atoms, 2,048 k-points): 62 s on 4 vCPUs (Intel Xeon).", "Together these used 24 vCPU-minutes."]}}